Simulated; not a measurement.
{"material": "amorphous Si₅₆Zr₂₃B₂₁ oxynitride with 40% N", "nominal_atomic_percent": {"B": 8.14, "N": 24.49, "O": 36.74, "Si": 21.71, "Zr": 8.92}, "how_its_cells_were_made": "The learned potential PET-MAD-S 1.6 cooled 6 melts of about 98 atoms (starting temperature 4100 to 4400 K) at 110 to 120 K/ps, with its pressure corrected to DFT's, to 45% of their starting temperature, and then to 300 K in a few ps. VASP, in r²SCAN+rVV10 without spin, then relaxed each glass's atoms and volume at 0 K. Springs kept the hot anions from pairing. So fast a quench leaves more disorder than a real glass has, and the composition may really crystallise or unmix.", "caution": "Some of these results are doubtful; see the notes after them.", "cell": "Number 6 of 6. One cell's values scatter about the glass's.", "atoms_in_the_cell": {"B": 8, "N": 24, "O": 36, "Si": 22, "Zr": 8}, "structure": {"method": "A learned potential's quench, last relaxed in r²SCAN+rVV10 by our DFT code.", "cubic_cell_side_angstrom": 10.754, "positions_angstrom": {"B": [[0.51, 2.27, 9.06], [1.94, 1.73, 0.01], [8.56, 0.13, 5.08], [9.31, 5.85, 4.68], [8.45, 3.78, 5.01], [8.91, 7.38, 6.35], [3.77, 3.18, 0.91], [5.34, 7.97, 8.09]], "N": [[0.91, 10.69, 6.41], [7.24, 3.82, 10.39], [9.23, 5.36, 8.65], [9.54, 7.85, 7.4], [4.81, 4.03, 4.04], [0.54, 1.91, 10.47], [3.21, 4.74, 8.61], [3.63, 3.05, 6.34], [1.28, 6.57, 8.09], [7.31, 1.17, 0.26], [8.68, 0.87, 6.28], [2.58, 8.31, 6.08], [7.27, 8.32, 2.81], [6.55, 8.38, 7.97], [8.35, 6.72, 5.32], [4.14, 7.25, 8.24], [9.9, 2.12, 8.52], [6.51, 3.15, 2.42], [5.05, 10.47, 10.29], [1.87, 7.19, 3.5], [2.72, 0.66, 10.36], [1.6, 2.49, 8.13], [7.24, 3.05, 5.14], [4.63, 2.45, 8.99]], "O": [[4.17, 4.41, 1.4], [7.09, 2.61, 7.9], [0.79, 5.18, 2.28], [2.62, 1.62, 4.28], [1.18, 9.81, 3.77], [3.59, 0.25, 6.41], [2.48, 3.0, 0.48], [7.53, 6.63, 10.35], [9.43, 5.25, 0.66], [6.11, 5.93, 2.52], [4.63, 2.15, 0.8], [2.46, 9.27, 8.32], [2.64, 5.57, 5.07], [4.68, 8.0, 0.57], [7.26, 9.17, 0.19], [10.64, 6.08, 4.74], [4.77, 5.48, 6.38], [0.91, 2.26, 2.3], [9.2, 10.1, 9.41], [7.71, 0.34, 3.99], [0.89, 4.83, 10.24], [9.23, 3.44, 6.15], [0.06, 1.4, 4.54], [8.83, 4.69, 4.08], [2.19, 6.9, 10.51], [5.18, 1.45, 4.64], [6.11, 9.28, 4.79], [4.48, 7.24, 4.33], [1.14, 3.84, 4.4], [9.51, 9.88, 4.8], [5.89, 4.92, 8.56], [5.97, 10.51, 2.14], [2.27, 9.17, 1.52], [10.68, 8.14, 1.98], [9.08, 2.64, 1.2], [10.19, 7.53, 9.85]], "Si": [[3.21, 3.07, 8.08], [5.38, 4.49, 2.49], [7.43, 2.71, 1.0], [2.49, 7.7, 7.68], [2.0, 5.66, 9.41], [3.93, 4.48, 5.41], [6.19, 3.37, 9.03], [4.55, 5.58, 7.99], [1.17, 5.52, 3.88], [4.31, 1.21, 10.2], [2.97, 7.28, 4.75], [7.91, 2.31, 6.55], [1.31, 8.6, 2.7], [1.24, 2.34, 3.82], [0.24, 10.48, 4.88], [8.39, 5.2, 10.08], [3.76, 1.56, 5.44], [10.28, 6.63, 8.39], [2.37, 9.95, 6.73], [6.01, 2.72, 4.04], [6.4, 10.54, 0.54], [6.78, 9.87, 3.41]], "Zr": [[0.11, 3.59, 1.04], [8.22, 8.42, 9.18], [9.27, 1.09, 10.17], [3.28, 9.24, 10.6], [6.43, 7.46, 1.12], [0.01, 1.91, 6.75], [0.28, 6.68, 0.71], [6.46, 7.37, 4.38]]}}, "density": {"method": "The volume that VASP's r²SCAN+rVV10 gave after the learned potential's quench.", "known_error": "It was 4% from the measured density (root mean square) in 45 oxide glasses and dense films.", "g_per_cm3": 3.13}, "thermal_conductivity": {"method": "Calculated by the harmonic theory of Allen and Feldman, in r²SCAN+rVV10 without spin, by our plane-wave PAW DFT code. That relaxed the cell's atoms again at its volume, to 0.003 eV/Å, and found its force constants by perturbation theory, at 500 eV and Γ. They were interpolated to 4×4×4 wavevectors, with the long-ranged forces of the Born charges. A mode's diffusivity sums its couplings to the others by the heat flux, and we gave that sum's delta function a Gaussian's standard deviation of 1.6 meV, which is four spacings of the lower half of the modes. The modes have Bose–Einstein statistics, and the structure is frozen at every temperature. Anharmonicity, the long free paths of sound waves, any electrons' heat and a film's interfaces are left out.", "known_error": "It usually reads low, and it failed its check on films. For about 55 bulk oxide glasses at room temperature, it gave a median 0.8 of the measured value, and 0.65 to 1.1 for eight in ten. About a quarter of those were measured as diffusivities, which we multiplied by our own heat capacities. For 19 oxide and nitride films the median was 0.8 too, but that range was 0.5 to 1.6, and it predicted the changes between one laboratory's films no better than assuming none. In–Zn and In–Ga–Zn oxides read 0.45 to 0.75, and no oxide of Hf or Zr could be checked. Other temperatures are nearly unchecked, and the cold values can be much lower still, as Si₃N₄'s was at 100 K.", "at_300_k_w_per_m_k": 0.782, "along_x_y_and_z_at_300_k_w_per_m_k": [0.836, 0.801, 0.708], "by_temperature_w_per_m_k": {"100 K": 0.366, "150 K": 0.521, "200 K": 0.634, "250 K": 0.718, "300 K": 0.782, "400 K": 0.87, "500 K": 0.926, "600 K": 0.962}}, "dielectric_response": {"method": "Perturbation theory in r²SCAN+rVV10 by our DFT code, on a shifted 2×2×2 mesh, with the ions' part from the harmonic modes at Γ. One soft mode can dominate that part in a cell.", "known_error": "These weren't themselves checked against measurements. In 356 oxide cells both constants were a median 2% above those of a method in VASP, whose static constant erred by about 25% against measured oxides. That one was 1.6 to 1.8 times too high for five of nine films with much La or Zr, and only 0.4 to 0.6 of the four highest measured constants, those of Nb₂O₅, SrTa₂O₆, LaLuO₃ and a bismuth borate.", "electronic_dielectric_constant": 3.41, "static_dielectric_constant": 7.97, "mean_born_charges_e": {"B": 1.98, "N": -2.3, "O": -1.98, "Si": 3.35, "Zr": 4.63}}, "notes_on_the_results": {"caution": ["In this cell, as last relaxed in r²SCAN+rVV10 by our DFT code, boron has only two neighbours within 2 Å at 2 of 8 sites. The learned potential's fast quench often leaves such atoms, which a real glass needn't have. In r²SCAN+rVV10, cells with them typically have a harmonic mode at 1,800 to 2,100 cm⁻¹, which cells without them lack."]}, "run_times": ["r²SCAN+rVV10 relaxation, perturbation theory with a field and Allen–Feldman sums in our DFT code (98 atoms): 402 s on 16 vCPUs (AMD EPYC)."]}